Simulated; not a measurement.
{"formula": "ZrPd6Al", "space_group": "P4/mmm", "property": "optical response and colour of a metal", "method": {"name": "r²SCAN", "program": "dft", "known_error": "In our tests on 21 metals, its reflectance near 633 nm missed the measured one by 4 percentage points in the median, but by 19 to 28 in copper, TiN and AuAl₂, and in an earlier test by 38 in VN."}, "notes": ["The spectrum is that of independent particles, without local fields or spin–orbit coupling. The free electrons' damping isn't calculated, but taken as 0.1 eV. The transitions between bands are smeared by 0.1 eV, and their lifetimes, which would smooth peaks and dips, are left out.", "A reflectance is a flat surface's at normal incidence, and the colour is that of its mirror reflection in daylight. They and ε are means over polarisations. The film is free-standing and has that mean ε, and the sunlight is AM1.5G. The sphere is far smaller than the wavelength, and a value for a range is a mean over photon energy.", "The lowest plasmon is taken as the first energy at which ε₁ rises through zero with an ε₂ under 2, or under 5 if that zero is sharp."], "values": {"unscreened_plasma_energy_of_free_electrons_eV": 3.57, "least_unscreened_plasma_energy_over_polarisations_eV": 3.21, "polarisation_of_plasmon_and_onset": "across c", "lowest_plasmon_eV": null, "interband_onset_eV": null, "reflectance_percent": {"450 nm": 65, "550 nm": 61, "633 nm": 58, "650 nm": 59}, "permittivity_at_633_nm": {"ε1": 9.0, "ε2": 33}, "interband_ε2": {"0.5 eV": 20, "0.75 eV": 22, "1 eV": 23, "1.25 eV": 27, "1.5 eV": 28, "2 eV": 33, "3 eV": 14, "5 eV": 7.6}, "colour_CIELAB": {"L*": 82, "a*": -1, "b*": -3, "C*": 3}, "sunlight_absorbed_by_an_opaque_piece_percent": 42, "daylight_through_a_10_nm_film_percent": 12, "width_of_hyperbolic_range_eV": 0.0, "absorption_of_a_small_sphere_in_water_um2_per_um3": {"400 to 700 nm": 10, "700 to 1350 nm": 3.0}, "mean_interband_ε2_from_800_to_2500_nm": 24}, "structure": {"cell": {"a": 3.963, "c": 7.77}, "sites": [["Zr", "1a", 0, 0, 0], ["Pd", "1c", 0.5, 0.5, 0], ["Pd", "1d", 0.5, 0.5, 0.5], ["Pd", "4i", 0, 0.5, 0.258], ["Al", "1b", 0, 0, 0.5]], "relaxed_in": "r²SCAN", "starting_structure": "a calculated one from the Alexandria database"}, "ground_state": {"method": "r²SCAN", "program": "dft", "energy_above_hull_meV_per_atom": 0, "magnetic_order": "none"}, "notes_on_the_results": {"notes": ["The free electrons' plasma energy is 3.57 eV (3.7 across c and 3.2 along c). The plasmon is given for light polarised across c, where the crystal conducts best. That polarisation's ε₁ first rises through zero at 0.58 eV, but with an ε₂ of 30 that is too damped to count as a plasmon. That polarisation has no plasmon up to 24 eV.", "Up to 8 eV, the mean ε₂ of the transitions between bands has a local peak of 35 at 1.8 eV. For light polarised across c, the ε₂ of the transitions between bands is already over 1 at 0.3 eV, the lowest energy that is looked at, so no onset is given.", "The absorption of a small sphere of it in water has no strong, clear peak between 0.5 and 5 eV, but rises to 71 μm² per μm³ by 5 eV. The sphere's plasmon needs ε₁ near −3.5 and a small ε₂.", "From 2.31 eV to 2.39 eV, ε₁ is negative for one polarisation and positive for another, and that is the widest of several such stretches. But to count as hyperbolic it has to be larger in size than ε₂ in both, and no such range is 0.05 eV wide. Within that stretch it comes nearest at 2.33 eV, where ε is −1.7 + 37i across c and 1.3 + 30i along c."]}, "run_times": {"this_property": ["r²SCAN single point with independent-particle optics (8 atoms, 486 k-points, 135 bands, k·p interpolation between the k-points): 2.3 min on 4 vCPUs (AMD EPYC)."]}}